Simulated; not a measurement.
{"formula": "Sr4Bi2O9", "space_group": "P2_1/c", "property": "point defect", "of": {"defect": "Sr vacancy", "site": ["Sr", "4e", 0.1592, 0.001, 0.6673]}, "method": {"name": "HSE06 supercell at one k-point, with the atoms held where r²SCAN left them after a search in PBEsol, and corrected for its size", "program": "VASP 6.6.1, with our DFT code for the band gap and the permittivities, and pydefect 0.10.1 for the correction"}, "notes": ["The remaining notes are on the crystal's structure and ground state.", "The gap in r²SCAN is typically 20 to 30% too narrow, by our tests."], "caution": "Some of these results are doubtful; see the notes after them.", "structure": {"cell": {"a": 8.45, "b": 6.124, "c": 19.716, "beta": 114.96}, "sites": [["Sr", "4e", 0.0718, 0.0525, 0.8293], ["Sr", "4e", 0.1592, 0.001, 0.6673], ["Sr", "4e", 0.2499, 0.5528, 0.0097], ["Sr", "4e", 0.4177, 0.0477, 0.1667], ["Bi", "2a", 0, 0, 0], ["Bi", "2b", 0.5, 0, 0], ["Bi", "4e", 0.3303, 0.5069, 0.8376], ["O", "4e", 0.0912, 0.2107, 0.5548], ["O", "4e", 0.143, 0.6637, 0.5986], ["O", "4e", 0.1518, 0.0513, 0.3792], ["O", "4e", 0.194, 0.1896, 0.2462], ["O", "4e", 0.2166, 0.7133, 0.2788], ["O", "4e", 0.2256, 0.5388, 0.4666], ["O", "4e", 0.4623, 0.0336, 0.6907], ["O", "4e", 0.4697, 0.2046, 0.9065], ["O", "4e", 0.4967, 0.7176, 0.9353]], "relaxed_in": "r²SCAN", "starting_structure": "a guess, made by putting other elements into another crystal's structure, and relaxing or resizing it with learned potentials"}, "values": {"stable_charges": null, "transition_levels": null}, "ground_state": {"method": "r²SCAN", "program": "our DFT code", "energy_above_hull_meV_per_atom": 0, "magnetic_order": "none"}, "notes_on_the_results": {"notes": ["Charges from +4 to −2 were calculated, in a supercell of 120 atoms whose images lie 10.4 Å apart. There, at one mean-value k-point, away from Γ, VASP relaxed 57 defect structures with PBEsol, and then, with r²SCAN, the best at each charge that the defect held. A relaxation stops, often at its first step in the second functional, once it is predicted to gain under 4 meV more in the first or 8 meV in the second, and that gain is counted. One that runs out of steps may have up to 50 meV left. The size correction (after Kumagai and Oba) uses a static permittivity of 16 to 25 by axis. Of three sites it is on the one that is lowest at a charge of −2, by 0.20 and 0.77 eV in PBEsol. Its other charges were started only there, and on another site its levels may differ. Of the four sites that Sr has, only three were calculated.", "VASP then ran HSE06 on seven of the defect's structures and on the perfect cell, with the atoms held. Those are the states that were stable in r²SCAN or might become so, and the hybrid hasn't tested any other charge. The valence-band top is the perfect cell's highest level, moved by r²SCAN's step from its k-point to the true top, and the gap of 2.4 eV is HSE06's by our DFT code. These values leave out spin–orbit coupling, which widens the ground state's gap by 0.03 eV.", "Its levels in HSE06 aren't settled, since not every run finished soundly.", "Counting from the valence-band top, the study from r²SCAN's energies, in the same gap, has (+4/+3) at 0.39 eV; (+3/+2) at 1.03 eV; (+2/+1) at 1.21 eV; (+1/−2) at 1.39 eV. Not all of that study's levels are settled.", "These further numbers aren't settled. By HSE06's own states, at +3, +2, +1, 0, −1 and −2, (+3/+2) lies 1.11 eV above the valence-band top, (+2/+1) lies 1.12 eV below the conduction-band bottom and (+1/−2) lies 0.90 eV below the conduction-band bottom."], "on_the_method": {"known_error": "This sort of defect wasn't checked systematically, but donors' levels deeper than 0.1 eV were 0.3 eV from measured ones on average, and anion vacancies' 0.5 eV."}}, "run_times": {"this_property": ["Our DFT code, r²SCAN single point (60 atoms, 12 k-points): 12 s on 16 vCPUs (Intel Xeon).", "Our DFT code, HSE06 single point with band energies (60 atoms, 8 k-points, bands at 3 k-points): 4.8 min on 32 vCPUs (Intel Xeon).", "Our DFT code, r²SCAN single point with band energies (60 atoms, 30 k-points, bands at 4 k-points): 33 s on 16 vCPUs (Intel Xeon).", "Our DFT code, r²SCAN DFPT Γ-point phonons, permittivity and Born charges with their ground state (60 atoms, 24 k-points, further k-points of its own for the field's response): 22 min on 16 vCPUs (Intel Xeon).", "pydefect, finite-size charge corrections, 53 runs: 2 to 4 s each on 4 vCPUs, summing to 2.3 min.", "Its runs, timed or not, include those on the perfect crystal, and the semilocal search for the defect's structures."]}}